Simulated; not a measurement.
{"formula": "PtBi3Te", "space_group": "P2_1/m", "property": "orbital make-up of the electronic states", "method": {"name": "r²SCAN+rVV10, with Löwdin's projections of the states", "program": "our DFT code", "known_error": "In our tests on 61 crystals, our DFT code and VASP agreed within 0.05 eV on a centre and 1 point on a share nine times in ten, but another choice of orbitals often changes a share by 10 to 60% of itself, and typically moves a centre by 0.1 eV, or by 0.3 for an early metal's d and 0.7 for a metal's p."}, "notes": ["Our DFT code projects the states on free atoms' orbitals, made orthogonal by Löwdin's method, and our own script averages over energy, so counts and shares are approximate.", "A shell's centre is the mean energy of the middle 80% of its filled states, over all its element's atoms, and its marks are the means around their 10% and 90% points. Its count includes its share of the bonds, so a formally empty shell has one too.", "Energies are from the Fermi level, and states are counted down to −12 eV, or −17 for Bi 6s, Bi 6p, Te 5s and Te 5p. A shell may have gaps between its marks, so its centre is a mean and needn't be a level. Weight in a distant band can pull a mark far out, and the centre too.", "Densities of states are of both spins, and are converged to about 5%, except beside narrow peaks and in dips. Those at the Fermi level are averaged over about 0.1 eV, so beside a steep edge they take in its tail.", "The rest of the states lies in shells that aren't named, such as most elements' outer s, or in no orbital, as between the atoms. Most metals' empty p shells aren't projected on, so their neighbours' counts and shares take in part of that weight.", "These states are calculated without spin–orbit coupling, which would split Bi 6p, Pt 5d and Te 5p."], "caution": "The crystal's structure or ground state is in some doubt; see the notes after the results.", "values": {"filled_shells": {"Pt 5d": {"electrons_per_atom": 9.0, "centre_eV": -3.55, "lower_mark_eV": -5.1, "upper_mark_eV": -1.9}, "Bi 6s": {"electrons_per_atom": 1.9, "centre_eV": -10.98, "lower_mark_eV": -12.9, "upper_mark_eV": -5.2}, "Bi 6p": {"electrons_per_atom": 2.9, "centre_eV": -3.26, "lower_mark_eV": null, "upper_mark_eV": -0.7}, "Te 5s": {"electrons_per_atom": 1.9, "centre_eV": -10.98, "lower_mark_eV": -12.7, "upper_mark_eV": -7.9}, "Te 5p": {"electrons_per_atom": 4.3, "centre_eV": -2.5, "lower_mark_eV": -5.3, "upper_mark_eV": -0.7}}, "states_at_the_fermi_level_per_eV_per_atom": 0.29, "mean_states_per_eV_per_atom_in_ranges_from_the_fermi_level": {"−1.5 to 0 eV": 0.53, "−0.3 to 0 eV": 0.34, "0 to 0.3 eV": 0.29, "0 to 1.5 eV": 0.43}, "shares_at_the_fermi_level_percent": {"Bi 6p": 53, "Te 5p": 28, "Pt 5d": 8, "Bi 6s": 4, "Te 5s": 1, "the rest": 7}, "states_at_the_fermi_level_per_eV_per_atom_of_its_element": {"Pt 5d": 0.12, "Bi 6s": 0.019, "Bi 6p": 0.26, "Te 5s": 0.011, "Te 5p": 0.41}}, "structure": {"cell": {"a": 9.353, "b": 4.2, "c": 8.725, "beta": 122.06}, "sites": [["Pt", "2e", -0.0274, 0.25, 0.3708], ["Bi", "2e", 0.1138, 0.25, 0.1494], ["Bi", "2e", 0.2308, 0.25, 0.8433], ["Bi", "2e", 0.7566, 0.25, 0.4932], ["Te", "2e", 0.5211, 0.25, 0.7822]], "relaxed_in": "r²SCAN+rVV10", "starting_structure": "a calculated one from the Alexandria database"}, "ground_state": {"method": "r²SCAN+rVV10", "program": "our DFT code", "energy_above_hull_meV_per_atom": 103, "magnetic_order": "none"}, "notes_on_the_results": {"notes": ["Part of Bi 6p lies far down, among the s bands, which pull its lower mark down to −7.4 eV, so that isn't given as a value.", "Within 1.5 eV of the Fermi level the density of states, per eV and atom and averaged over about 0.1 eV, is highest (0.70) at −1.25 eV. Within 1.5 eV of the Fermi level it is lowest (0.28) at +0.15 eV.", "The remaining notes are on the crystal's structure and ground state.", "The crystal's relaxation moved far from the starting structure."]}, "run_times": {"this_property": ["Our DFT code, r²SCAN+rVV10 single point with density of states (10 atoms, 225 k-points, 1,296-point k-mesh for the density of states): 53 s on 16 vCPUs (AMD EPYC)."]}}